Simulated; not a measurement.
{"material": "ZrB₁₂ on α-Ga₂O₃(11-20)", "family": "contacts to zinc oxide and gallium oxide", "design": {"semiconductor": "alpha-Ga2O3", "face": "(11-20)", "contact": "ZrB12"}, "name": "ZrB₁₂ on α-Ga₂O₃(11-20)", "semiconductor": "alpha-Ga2O3", "semiconductor_face": "(11-20)", "contact": "ZrB12", "contact_structure": "relaxed from COD 8100741", "contact_space_group": "Fm-3m", "spin": "none, so any magnetic order is left out", "terminating_element": null, "segregated_element": null, "method": "Periodic cells of alternating semiconductor and contact, each with two interfaces and its own orientation of the contact, which takes the strain. The learned potential PET-MAD chose each cell's endings and arrangement. Our DFT code then relaxed all but the semiconductor's middle in r²SCAN (PAW, 480 eV). A barrier joins r²SCAN's Fermi level to the bulk's HSE06 band edges through the electrostatic potential in that middle, with spin–orbit coupling in the valence edge. It and the interface energy are means of the cell's two interfaces. The interface energy is against the bulk semiconductor and the strained contact, whose strain energy is the learned potential's, at the chemical potentials given, which are in the middle of any range that is left free, and against the pure element for any added atoms. That with no reservoir has each cell at the potentials that favour it least, of those that the two crystals allow. A relaxation has settled once its forces are under 0.12 eV/Å and the next step promises under 0.03 eV, or once they are under 0.35 eV/Å and two steps have gained under 0.03 eV.", "check_against_measurements": {"summary": "This method failed its comparison with measurements on such contacts. Against published electron barriers of 28 contacts on ZnO and β-Ga₂O₃, it was 0.57 eV off (root mean square), and 0.28 eV too low on average. The difference between two contacts was 0.75 eV off, which is worse than the 0.25 eV of predicting none, as it makes barriers vary with the metal far more than measured ones do. Compounds and interface energies are unchecked. That comparison came before the search was made to favour stoichiometric faces, and a rerun of most of its cases was still worse than predicting none. The calculated gaps of ZnO and β-Ga₂O₃ are only 2.50 and 4.19 eV, against a measured 3.35 (as quoted in Allen's thesis, University of Canterbury, 2008) and 4.88 (as quoted by Mock et al., Physical Review B 96, 245205, 2017), so hole barriers are probably too low. So these values are this method's, and aren't known to be a real contact's.", "properties": {}}, "notes": ["every interface is clean and at 0 K; the search lets the outer 3 to 4 Å of each crystal mix, which for a reactive metal can take up most or all of the contact, as that may be only 11 Å thick", "the search is short and can miss the lowest arrangement, and the barriers have no image lowering or band bending", "the k-mesh is shifted to leave out the zone's centre, so states at a band's very edge aren't sampled; a negative barrier means that the Fermi level lies in the band, and its size is rough", "VASP supplied the band edges' small steps from the k-mesh to the true extrema, and the spin–orbit shift", "in choosing the cells, any more or less O than a stoichiometric face has was priced at whichever end of the semiconductor's range of chemical potentials favours it least"], "caution": "Some of these results are doubtful; see the notes after them.", "electron_barrier_eV": -0.53, "hole_barrier_eV": 5.16, "hse06_band_gap_eV": 4.62, "interface_energy_J_per_m2": -1.37, "interface_energy_with_no_reservoir_J_per_m2": 1.03, "values_are": "means over the cells", "cells_without_a_result": 0, "barrier_standard_error_eV": 0.27, "barrier_standard_error_is": "from the 0.27 eV by which such a contact's cells usually scatter", "chemical_potentials_against_the_elements_eV": {"Ga": -2.59, "O": -1.72, "Zr": -1.48, "B": -0.12}, "cells": [{"contact_face": "(110)", "contact_strains_percent": [5.0, -4.6], "area_angstrom2": 38.7, "formula": "B62Ga32O54Zr6", "electron_barrier_eV": -0.53, "hole_barrier_eV": 5.16, "interface_energy_J_per_m2": -1.37, "k_mesh": [6, 4, 1], "largest_force_eV_per_angstrom": 0.112, "relaxation_settled": true, "thickest_mixed_layer_angstrom": 0.0, "contact_atoms": 68, "contact_atoms_over_3.6_angstrom_from_the_semiconductors": 40, "structure_from_the_learned_potential": {"lattice_angstrom": [[5.325, 0.0, 0.0], [0.659, 7.264, 0.0], [2.093, 0.905, 35.779]], "species": ["Zr", "B", "B", "B", "B", "B", "B", "B", "B", "B", "B", "B", "B", "Zr", "B", "O", "B", "O", "O", "O", "O", "O", "Ga", "Ga", "Ga", "Ga", "O", "O", "O", "O", "O", "O", "Ga", "Ga", "Ga", "Ga", "O", "O", "O", "O", "O", "O", "Ga", "Ga", "Ga", "Ga", "O", "O", "O", "O", "O", "O", "Ga", "Ga", "Ga", "Ga", "O", "O", "O", "O", "O", "O", "Ga", "Ga", "Ga", "Ga", "O", "O", "O", "O", "O", "O", "Ga", "Ga", "Ga", "Ga", "O", "O", "O", "O", "O", "O", "Ga", "Ga", "Ga", "Ga", "O", "O", "O", "O", "O", "O", "Ga", "Ga", "Ga", "Ga", "O", "O", "O", "O", "O", "B", "O", "B", "Zr", "B", "B", "B", "B", "B", "B", "B", "B", "B", "B", "B", "B", "Zr", "B", "B", "B", "B", "B", "B", "B", "B", "B", "B", "Zr", "B", "B", "B", "B", "B", "B", "B", "B", "B", "B", "B", "B", "Zr", "B", "B", "B", "B", "B", "B", "B", "B", "B", "B", "B", "B"], "cartesian_positions_angstrom": [[2.034, 3.253, -14.118], [5.743, 6.839, -13.988], [4.024, 6.778, -13.993], [4.631, 3.151, -13.086], [2.495, 0.841, -13.108], [1.296, 5.614, -13.054], [3.093, 5.526, -13.034], [0.685, 0.677, -12.944], [0.382, 4.423, -12.269], [3.462, 2.001, -12.256], [2.313, 6.78, -12.098], [4.011, 4.472, -12.068], [5.156, 1.793, -12.036], [4.746, 6.799, -11.687], [0.761, 3.655, -10.882], [0.454, 2.308, -10.746], [3.257, 2.658, -10.755], [2.671, 6.742, -10.698], [3.616, 4.01, -10.627], [1.065, 4.212, -9.612], [5.264, 6.631, -9.58], [2.954, 1.972, -9.576], [1.804, 6.288, -9.091], [4.608, 4.685, -8.746], [1.391, 2.546, -8.628], [4.315, 1.01, -8.608], [0.912, 0.738, -8.099], [4.817, 2.884, -7.994], [3.066, 5.431, -7.994], [5.744, 5.433, -7.294], [3.495, 0.665, -6.995], [2.147, 2.943, -6.975], [1.895, 4.73, -6.283], [4.361, 6.186, -6.206], [1.637, 1.035, -6.218], [4.01, 2.615, -6.201], [3.844, 4.382, -5.529], [2.424, 6.525, -5.552], [5.484, 1.806, -5.31], [2.826, 1.808, -4.753], [1.18, 4.342, -4.544], [5.118, 6.561, -4.52], [1.357, 2.582, -3.738], [4.298, 1.05, -3.738], [4.627, 4.682, -3.738], [1.687, 6.214, -3.738], [0.873, 0.713, -2.982], [4.781, 2.919, -2.982], [3.157, 5.448, -2.76], [5.819, 5.448, -2.225], [3.536, 0.713, -2.003], [2.119, 2.919, -2.003], [4.349, 6.214, -1.246], [1.965, 4.682, -1.246], [1.635, 1.05, -1.246], [4.019, 2.582, -1.246], [3.865, 4.345, -0.489], [2.449, 6.551, -0.489], [5.49, 1.816, -0.267], [2.827, 1.816, 0.267], [1.203, 4.345, 0.489], [5.111, 6.551, 0.489], [1.357, 2.582, 1.246], [4.298, 1.05, 1.246], [4.627, 4.682, 1.246], [1.687, 6.214, 1.246], [0.873, 0.713, 2.003], [4.781, 2.919, 2.003], [3.157, 5.448, 2.225], [0.494, 5.448, 2.76], [3.536, 0.713, 2.982], [2.119, 2.919, 2.982], [4.349, 6.214, 3.738], [1.965, 4.682, 3.738], [1.635, 1.05, 3.738], [4.019, 2.582, 3.738], [3.859, 4.335, 4.52], [2.471, 6.554, 4.544], [5.492, 1.822, 4.752], [2.833, 1.825, 5.31], [1.227, 4.37, 5.551], [5.133, 6.515, 5.529], [4.307, 1.017, 6.202], [1.355, 2.597, 6.217], [4.616, 4.71, 6.205], [1.756, 6.168, 6.283], [0.845, 0.69, 6.975], [4.822, 2.966, 6.994], [3.233, 5.462, 7.292], [0.586, 5.463, 7.989], [3.498, 0.747, 7.992], [2.082, 2.895, 8.098], [4.0, 2.624, 8.608], [1.6, 1.088, 8.628], [4.369, 6.211, 8.746], [1.849, 4.612, 9.09], [3.716, 4.268, 9.58], [5.36, 1.66, 9.575], [2.582, 6.685, 9.605], [5.348, 6.885, 10.619], [0.985, 4.151, 10.696], [5.052, 0.972, 10.752], [2.528, 1.323, 10.749], [2.882, 7.238, 10.88], [4.234, 4.09, 11.686], [3.152, 1.831, 12.038], [4.954, 6.417, 12.058], [1.331, 4.114, 12.098], [4.848, 1.622, 12.257], [3.261, 6.467, 12.264], [2.305, 2.959, 12.945], [0.554, 5.374, 13.028], [2.349, 5.278, 13.054], [0.49, 2.79, 13.103], [3.669, 0.474, 13.084], [4.955, 4.12, 13.991], [3.238, 4.059, 13.984], [1.005, 0.4, 14.128], [3.709, 0.453, 14.768], [0.646, 5.368, 14.794], [2.161, 2.822, 14.754], [0.385, 2.839, 14.877], [2.424, 5.295, 14.877], [4.7, 1.679, 15.694], [3.396, 6.483, 15.695], [5.191, 6.507, 15.694], [2.905, 1.679, 15.679], [1.39, 4.077, 15.724], [4.077, 4.1, 16.581], [1.907, 0.478, 16.581], [0.206, 0.432, 16.589], [1.385, 4.08, 17.404], [2.919, 1.699, 17.442], [5.165, 6.49, 17.453], [3.366, 6.486, 17.48], [4.715, 1.68, 17.48], [2.388, 5.31, 18.297], [0.373, 2.857, 18.296], [2.168, 2.844, 18.344], [0.592, 5.32, 18.324], [3.699, 0.458, 18.374], [1.052, 0.456, 19.18], [4.894, 4.11, 19.192], [3.195, 4.062, 19.198], [3.689, 0.461, 20.054], [0.564, 5.306, 20.082], [2.194, 2.872, 20.106], [0.395, 2.851, 20.077], [2.356, 5.31, 20.088], [4.708, 1.694, 20.894], [3.326, 6.498, 20.905], [5.103, 6.439, 20.981], [2.936, 1.726, 21.032], [1.366, 4.084, 21.009]]}, "structure_relaxed_in_r2scan": {"lattice_angstrom": [[5.325, 0.0, 0.0], [0.659, 7.264, 0.0], [2.062, 0.886, 35.69]], "species": ["Zr", "B", "B", "B", "B", "B", "B", "B", "B", "B", "B", "B", "B", "Zr", "B", "O", "B", "O", "O", "O", "O", "O", "Ga", "Ga", "Ga", "Ga", "O", "O", "O", "O", "O", "O", "Ga", "Ga", "Ga", "Ga", "O", "O", "O", "O", "O", "O", "Ga", "Ga", "Ga", "Ga", "O", "O", "O", "O", "O", "O", "Ga", "Ga", "Ga", "Ga", "O", "O", "O", "O", "O", "O", "Ga", "Ga", "Ga", "Ga", "O", "O", "O", "O", "O", "O", "Ga", "Ga", "Ga", "Ga", "O", "O", "O", "O", "O", "O", "Ga", "Ga", "Ga", "Ga", "O", "O", "O", "O", "O", "O", "Ga", "Ga", "Ga", "Ga", "O", "O", "O", "O", "O", "B", "O", "B", "Zr", "B", "B", "B", "B", "B", "B", "B", "B", "B", "B", "B", "B", "Zr", "B", "B", "B", "B", "B", "B", "B", "B", "B", "B", "Zr", "B", "B", "B", "B", "B", "B", "B", "B", "B", "B", "B", "B", "Zr", "B", "B", "B", "B", "B", "B", "B", "B", "B", "B", "B", "B"], "cartesian_positions_angstrom": [[2.012, 3.229, -14.042], [5.776, 6.856, -13.972], [4.066, 6.792, -13.989], [4.685, 3.161, -13.053], [2.554, 0.845, -13.063], [1.343, 5.635, -13.039], [3.145, 5.536, -12.997], [0.746, 0.71, -12.932], [0.432, 4.453, -12.23], [3.522, 2.01, -12.213], [2.353, 6.796, -12.077], [4.053, 4.461, -12.056], [5.229, 1.816, -12.018], [4.777, 6.819, -11.663], [0.814, 3.7, -10.842], [0.521, 2.348, -10.694], [3.298, 2.653, -10.721], [2.696, 6.755, -10.668], [3.656, 4.01, -10.582], [1.108, 4.251, -9.55], [5.289, 6.644, -9.548], [2.978, 1.971, -9.531], [1.827, 6.278, -9.091], [4.608, 4.676, -8.761], [1.398, 2.535, -8.64], [4.329, 1.009, -8.59], [0.925, 0.732, -8.065], [4.832, 2.887, -7.961], [3.087, 5.445, -7.941], [5.731, 5.426, -7.255], [3.514, 0.678, -6.958], [2.141, 2.937, -6.952], [1.886, 4.73, -6.29], [4.349, 6.183, -6.208], [1.634, 1.036, -6.224], [4.012, 2.621, -6.202], [3.837, 4.378, -5.495], [2.421, 6.53, -5.523], [5.485, 1.809, -5.274], [2.825, 1.813, -4.722], [1.182, 4.347, -4.518], [5.108, 6.554, -4.495], [1.357, 2.582, -3.738], [4.298, 1.05, -3.738], [4.627, 4.682, -3.738], [1.687, 6.214, -3.738], [0.873, 0.713, -2.982], [4.781, 2.919, -2.982], [3.157, 5.448, -2.76], [5.819, 5.448, -2.225], [3.536, 0.713, -2.003], [2.119, 2.919, -2.003], [4.349, 6.214, -1.246], [1.965, 4.682, -1.246], [1.635, 1.05, -1.246], [4.019, 2.582, -1.246], [3.865, 4.345, -0.489], [2.449, 6.551, -0.489], [5.49, 1.816, -0.267], [2.827, 1.816, 0.267], [1.203, 4.345, 0.489], [5.111, 6.551, 0.489], [1.357, 2.582, 1.246], [4.298, 1.05, 1.246], [4.627, 4.682, 1.246], [1.687, 6.214, 1.246], [0.873, 0.713, 2.003], [4.781, 2.919, 2.003], [3.157, 5.448, 2.225], [0.494, 5.448, 2.76], [3.536, 0.713, 2.982], [2.119, 2.919, 2.982], [4.349, 6.214, 3.738], [1.965, 4.682, 3.738], [1.635, 1.05, 3.738], [4.019, 2.582, 3.738], [3.869, 4.342, 4.495], [2.47, 6.548, 4.517], [5.493, 1.821, 4.722], [2.834, 1.822, 5.275], [1.232, 4.367, 5.526], [5.142, 6.518, 5.496], [4.308, 1.011, 6.204], [1.361, 2.596, 6.226], [4.628, 4.714, 6.209], [1.768, 6.168, 6.292], [0.854, 0.696, 6.956], [4.806, 2.954, 6.959], [3.25, 5.474, 7.257], [0.571, 5.451, 7.946], [3.49, 0.747, 7.964], [2.071, 2.9, 8.068], [3.993, 2.625, 8.593], [1.598, 1.097, 8.643], [4.373, 6.222, 8.762], [1.829, 4.618, 9.097], [3.694, 4.254, 9.552], [5.345, 1.665, 9.535], [2.553, 6.648, 9.555], [5.332, 6.891, 10.588], [0.964, 4.144, 10.676], [5.029, 0.984, 10.727], [2.482, 1.29, 10.703], [2.849, 7.201, 10.847], [4.208, 4.082, 11.669], [3.098, 1.821, 12.026], [4.934, 6.44, 12.061], [1.309, 4.107, 12.085], [4.806, 1.63, 12.219], [3.23, 6.449, 12.236], [2.254, 2.927, 12.939], [0.515, 5.366, 13.005], [2.318, 5.269, 13.046], [0.448, 2.794, 13.07], [3.644, 0.477, 13.059], [4.92, 4.11, 13.996], [3.209, 4.047, 13.98], [0.991, 0.41, 14.048], [3.698, 0.452, 14.738], [0.624, 5.359, 14.759], [2.152, 2.818, 14.754], [0.373, 2.832, 14.846], [2.406, 5.306, 14.849], [4.686, 1.67, 15.659], [3.378, 6.492, 15.654], [5.181, 6.502, 15.647], [2.879, 1.655, 15.643], [1.378, 4.079, 15.689], [3.99, 4.068, 16.476], [1.887, 0.472, 16.554], [0.185, 0.418, 16.557], [1.368, 4.08, 17.378], [2.902, 1.688, 17.407], [5.144, 6.461, 17.399], [3.354, 6.479, 17.442], [4.696, 1.679, 17.437], [2.372, 5.307, 18.254], [0.372, 2.845, 18.261], [2.167, 2.841, 18.288], [0.582, 5.329, 18.3], [3.695, 0.446, 18.319], [1.095, 0.465, 19.22], [4.884, 4.107, 19.141], [3.181, 4.053, 19.146], [3.687, 0.446, 20.008], [0.544, 5.286, 20.051], [2.188, 2.869, 20.054], [0.38, 2.855, 20.039], [2.347, 5.298, 20.043], [4.692, 1.692, 20.852], [3.317, 6.484, 20.848], [5.099, 6.429, 20.94], [2.912, 1.704, 20.942], [1.37, 4.073, 20.959]]}}], "notes_on_the_results": {"notes": ["in cell 1 the two interfaces together hold much more O than the semiconductor's formula gives, as the search could add and remove atoms; a real contact with less O to draw on could have another barrier", "at electron barriers under 0.27 eV the Fermi level is inside r²SCAN's own conduction band, whose electrons may hold the barrier up", "a negative interface energy may mean that the two crystals gain by reacting, or may come from where a free chemical potential was put in its range. The barrier is that of the arrangements found, and another search could give a different one", "the search could add or remove atoms at the chemical potentials given, as if from a reservoir, and the interface energy includes what that gained; had the two crystals been their only source, with pure elements left over, the same cells would give 1.03 J/m², or less if those elements reacted in turn"]}, "run_times": ["structure search with the learned potential PET-MAD (154 atoms): 1,105 s on 16 vCPUs (AMD EPYC).", "r²SCAN relaxation in our DFT code (154 atoms): 245 s on 16 vCPUs (Intel Xeon).", "r²SCAN single point in our DFT code (154 atoms): 368 s on 16 vCPUs (AMD EPYC)."]}